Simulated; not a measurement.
{"formula": "ZrNb3B4", "space_group": "Pmm2", "property": "optical response and colour of a metal", "method": {"name": "r²SCAN", "program": "dft", "known_error": "In our tests on 21 metals, its reflectance near 633 nm missed the measured one by 4 percentage points in the median, but by 19 to 28 in copper, TiN and AuAl₂, and in an earlier test by 38 in VN."}, "notes": ["The spectrum is that of independent particles, without local fields or spin–orbit coupling. The free electrons' damping isn't calculated, but taken as 0.1 eV. The transitions between bands are smeared by 0.1 eV, and their lifetimes, which would smooth peaks and dips, are left out.", "A reflectance is a flat surface's at normal incidence, and the colour is that of its mirror reflection in daylight. They and ε are means over polarisations. The film is free-standing and has that mean ε, and the sunlight is AM1.5G. The sphere is far smaller than the wavelength, and a value for a range is a mean over photon energy.", "The lowest plasmon is taken as the first energy at which ε₁ rises through zero with an ε₂ under 2, or under 5 if that zero is sharp. The strongest peak of energy loss can lie far higher. Over 8 eV ε₁ often grazes zero, so the plasmon can be many eV wide, and another zero could have counted. Its energy hasn't been tested against measurement."], "values": {"unscreened_plasma_energy_of_free_electrons_eV": 3.7, "least_unscreened_plasma_energy_over_polarisations_eV": 2.81, "polarisation_of_plasmon_and_onset": "along a", "lowest_plasmon_eV": 21.27, "interband_onset_eV": null, "reflectance_percent": {"450 nm": 45, "550 nm": 47, "633 nm": 50, "650 nm": 51}, "permittivity_at_633_nm": {"ε1": 3.2, "ε2": 19}, "interband_ε2": {"0.5 eV": 33, "0.75 eV": 31, "1 eV": 33, "1.25 eV": 33, "1.5 eV": 28, "2 eV": 18, "3 eV": 16, "5 eV": 14}, "colour_CIELAB": {"L*": 75, "a*": 2, "b*": 2, "C*": 3}, "sunlight_absorbed_by_an_opaque_piece_percent": 46, "daylight_through_a_10_nm_film_percent": 26, "width_of_hyperbolic_range_eV": 0.0, "absorption_of_a_small_sphere_in_water_um2_per_um3": {"400 to 700 nm": 13, "700 to 1350 nm": 4.6}, "mean_interband_ε2_from_800_to_2500_nm": 31}, "structure": {"cell": {"a": 3.183, "b": 3.341, "c": 8.965}, "sites": [["Zr", "1a", 0, 0, 0], ["Nb", "1b", 0, 0.5, 0.4984], ["Nb", "1c", 0.5, 0, 0.7034], ["Nb", "1d", 0.5, 0.5, 0.217], ["B", "1a", 0, 0, 0.3001], ["B", "1b", 0, 0.5, 0.7882], ["B", "1c", 0.5, 0, 0.4132], ["B", "1d", 0.5, 0.5, 0.8958]], "relaxed_in": "r²SCAN", "starting_structure": "a guess, made by putting other elements into a structure that a learned potential had relaxed, and scaling its cell"}, "ground_state": {"method": "r²SCAN", "program": "dft", "energy_above_hull_meV_per_atom": 27, "magnetic_order": "none"}, "notes_on_the_results": {"notes": ["The free electrons' plasma energy is 3.70 eV (4.6 along a, 3.4 along b and 2.8 along c). The plasmon is given for light polarised along a, where the crystal conducts best. That polarisation's ε₁ first rises through zero at 1.96 eV, but with an ε₂ of 14 that is too damped to count as a plasmon. The lowest zero that is sharp, or has little loss, is the plasmon at 21.27 eV.", "For light polarised along a, the ε₂ of the transitions between bands is already over 1 at 0.3 eV, the lowest energy that is looked at, so no onset is given. A clear window, in which it stays under 1 just above the plasmon, is looked for only where the plasmon lies under 5 eV.", "At 633 nm, depending on the polarisation, it reflects 48% along a, 51% along b and 53% along c, a contrast of 5 points.", "The absorption of a small sphere of it in water has no strong, clear peak between 0.5 and 5 eV, but rises to 38 μm² per μm³ by 5 eV. The sphere's plasmon needs ε₁ near −3.5 and a small ε₂.", "From 0.45 eV to 1.95 eV, ε₁ is negative for one polarisation and positive for another, and that is the widest of several such stretches. But to count as hyperbolic it has to be larger in size than ε₂ in both, and no such range is 0.05 eV wide. Within that stretch it comes nearest at 0.71 eV, where ε is −17 + 32i along a, 6.2 + 36i along b and 17 + 33i along c."]}, "run_times": {"this_property": ["r²SCAN single point with independent-particle optics (8 atoms, 616 k-points, 308-point k-mesh for the optics, 84 bands, k·p interpolation between the k-points): 55 s on 4 vCPUs (AMD EPYC)."]}}